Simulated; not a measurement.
{"formula": "Cs2PdAt2Cl4", "space_group": "I4/mmm", "property": "refractive index and optical absorption", "method": {"name": "r²SCAN+rVV10 by independent particles, moved to HSE06's gap, without excitons, local fields, phonons or spin–orbit coupling", "program": "dft", "known_error": "In our tests on 54 crystals with direct gaps over 1.2 eV, it missed the refractive index measured below the gap by 3% on average, while Abbe numbers were about a quarter too high, and absorption near the edge was often only half the measured."}, "notes": ["If p, d or f levels of At form a band edge, spin–orbit coupling mixes them, which can brighten a weak or forbidden transition, though not one that parity forbids, and can shrink the spread between polarisations.", "The onsets share the error of HSE06's gap. We have no test on such crystals, and in our tests on nine compounds of Pd, Pt or Ir without moments, none an oxide, fluoride or chloride, HSE06 missed the measured gap by 0.3 eV on average, either way.", "Coordinates of k are in the reciprocal axes of the conventional cell.", "The remaining notes are on the crystal's structure and ground state.", "Nearly all the compounds of At from which the hull is built are copies of like elements' compounds, so a missing competing phase is likelier than usual.", "Spin–orbit coupling, left out unless a result names it, is strong in At. In our r²SCAN tests it raised four astatides' formation energies by 0.2 eV per At atom, lowered KAtF₄'s by as much, and narrowed the astatides' gaps by up to 0.9 eV.", "The ground state's two gaps alone don't show whether spin–orbit coupling has inverted the bands.", "With spin–orbit coupling a gap in r²SCAN+rVV10 is usually too narrow, unless the bands are inverted, so it needn't be nearer the real one than the gap without."], "caution": "Some of these results are doubtful; see the notes after them.", "structure": {"cell": {"a": 8.114, "c": 9.086}, "sites": [["Cs", "4d", 0, 0.5, 0.25], ["Pd", "2a", 0, 0, 0], ["At", "4e", 0, 0, 0.3354], ["Cl", "8h", 0.2018, 0.2018, 0]], "relaxed_in": "r²SCAN+rVV10", "starting_structure": "a guess, made by putting other elements into another crystal's structure, with its cell estimated from like compounds, by learned potentials and a fit to DFT's volumes"}, "values": {"refractive_index_at_long_wavelengths": 2.57, "electronic_permittivity": 6.95, "refractive_index_at_589_nm": 2.73, "refractive_index_at_589_nm_by_polarisation": {"across c": 2.3, "along c": 3.6}, "birefringence_at_long_wavelengths": 1.283, "birefringence_at_589_nm": 1.294, "abbe_number": null, "onset_of_direct_absorption_at_1_per_μm_eV": 1.64, "onset_above_band_gap_eV": 0.29, "onset_of_direct_absorption_at_10_per_μm_eV": 1.91, "direct_absorption_at_589_nm_per_μm": 43, "efficiency_of_an_ideal_solar_cell_0.5_μm_thick_by_direct_absorption_percent": 23.6}, "ground_state": {"method": "r²SCAN+rVV10", "program": "dft", "energy_above_hull_meV_per_atom": 0, "magnetic_order": "none"}, "notes_on_the_results": {"notes": ["Every transition is moved up by 0.56 eV, which makes the least direct gap 1.55 eV, as in HSE06. The band gap in HSE06 is 1.35 eV, and without phonons nothing is absorbed between the two.", "The transition across r²SCAN+rVV10's least direct gap, at the zone-boundary point k = (0.5, 0.5, 0), is weak: its Kane energy 2|p|²/m is 0.07 eV, as a mean over polarisations (0.11 across c and 0.00 along c). The first transition at that point whose mean Kane energy is 1 eV or more lies 0.46 eV higher.", "Some polarisation reaches 1 per μm at 1.61 eV, and at 1.73 eV all of them do, a spread of 0.12 eV. By axis, it is first reached at 1.61 eV across c and 1.73 eV along c.", "Up to 9 eV, the mean ε₂, smoothed by 0.1 eV, has peaks of 20 at 2.0 eV, 7.4 at 3.1 eV, 4.3 at 5.5 eV and 4.7 at 8.2 eV.", "Light of 589 nm lies above the direct gap, so the index there is the real part of a complex one, which we haven't tested and which can change fast with the wavelength. The mean index doesn't rise from 656 nm to 486, where it is 4.43 and 2.24, so it has no Abbe number.", "The mean indices, the absorption, its onsets and the efficiency are from n and k averaged over the three principal polarisations, whose permittivities are the eigenvalues of the complex tensor. The electronic permittivity is the mean of those eigenvalues in the static limit, and so needn't be the mean index squared. At 589 nm the three polarisations have indices of 2.30, 2.30 and 3.60, and coefficients 4πk/λ of 1.4, 1.4 and 126 per μm. Where the polarisations differ much, a real film or powder can be far from their mean, depending on its grains' size and orientation. Strong transitions at lower photon energies push at least one polarisation's ε₁ near or below zero there. Local fields and those transitions' lifetimes would move and weaken that resonance, so the values at this wavelength are only rough.", "Sunlight (AM1.5G) offers 34.7 mA/cm² above the band gap of 1.35 eV, of which a film 500 nm thick on a mirror, with no reflection at its front, absorbs 24.6 by direct transitions. With only the radiative loss of a perfect absorber with that gap, a film's efficiency would be 23.6%.", "Spin–orbit coupling, which is left out, narrows the least direct gap by 0.35 eV, and may move the onsets by as much. A solar cell's efficiency could be far from this one.", "The remaining notes are on the crystal's structure and ground state.", "In our tests on compounds of Rh, Ir, Pd, Pt or Au with oxygen or a halogen, so narrow a gap in r²SCAN+rVV10 was typically 45 to 65% narrower than HSE06's, which may itself be too wide."]}, "run_times": {"this_property": ["HSE06 single point with band energies (9 atoms, 75 k-points, bands at 5 k-points): 56 s on 16 vCPUs (Intel Xeon).", "r²SCAN+rVV10 single point with independent-particle optics, 2 runs (9 atoms, 5×5×5 k-mesh): 35 s (1 k-point for the optics, 21 empty bands) and 20 min (57 empty bands, k·p interpolation between the k-points) on 4 vCPUs (Intel Xeon).", "Together these used 97 vCPU-minutes."]}}